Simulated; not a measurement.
{"formula": "ZrCrSi", "space_group": "I4/mmm", "property": "orbital make-up of the electronic states", "method": {"name": "r²SCAN, with Löwdin's projections of the states", "program": "our DFT code", "known_error": "In our tests on 61 crystals, our DFT code and VASP agreed within 0.05 eV on a centre and 1 point on a share nine times in ten, but another choice of orbitals often changes a share by 10 to 60% of itself, and typically moves a centre by 0.1 eV, or by 0.3 for an early metal's d and 0.7 for a metal's p."}, "notes": ["Our DFT code projects the states on free atoms' orbitals, made orthogonal by Löwdin's method, and our own script averages over energy, so counts and shares are approximate.", "A shell's centre is the mean energy of the middle 80% of its filled states, over all its element's atoms, and its marks are the means around their 10% and 90% points. Its count includes its share of the bonds, so a formally empty shell has one too.", "Energies are from the Fermi level, and states are counted down to −17 eV. A shell may have gaps between its marks, so its centre is a mean and needn't be a level. Weight in a distant band can pull a mark far out, and the centre too.", "Densities of states are of both spins, and are converged to about 5%, except beside narrow peaks and in dips. Those at the Fermi level are averaged over about 0.1 eV, so beside a steep edge they take in its tail.", "The rest of the states lies in shells that aren't named, such as most elements' outer s, or in no orbital, as between the atoms. Most metals' empty p shells aren't projected on, so their neighbours' counts and shares take in part of that weight.", "The remaining notes are on the crystal's structure and ground state.", "r²SCAN puts the magnetic metals Cr, Fe and Co too low in energy beside many of their compounds, so one that has been made can seem unstable, most of all where that element is among its competing phases.", "r²SCAN can give a metal moments that are too large, or that the real one lacks, and can choose the wrong order.", "r²SCAN's large moments on Cr made several metals' volumes over 5% too large in our tests."], "caution": "The crystal's structure or ground state is in some doubt; see the notes after the results.", "structure": {"cell": {"a": 3.746, "c": 14.154}, "sites": [["Zr", "4e", 0, 0, 0.1765], ["Cr", "4c", 0, 0.5, 0], ["Si", "4e", 0, 0, 0.375]], "relaxed_in": "r²SCAN", "starting_structure": "a calculated one from the Alexandria database"}, "values": {"filled_shells": {"Zr 4d": {"electrons_per_atom": 3.2, "centre_eV": -2.04, "lower_mark_eV": -5.6, "upper_mark_eV": -0.5}, "Cr 3d": {"electrons_per_atom": 5.0, "centre_eV": -2.28, "lower_mark_eV": -4.2, "upper_mark_eV": -0.9}, "Si 3p": {"electrons_per_atom": 3.1, "centre_eV": -3.07, "lower_mark_eV": -4.9, "upper_mark_eV": -1.2}}, "states_at_the_fermi_level_per_eV_per_atom": 0.44, "mean_states_per_eV_per_atom_in_ranges_from_the_fermi_level": {"−1.5 to 0 eV": 0.69, "−0.3 to 0 eV": 0.42, "0 to 0.3 eV": 0.54, "0 to 1.5 eV": 0.65}, "shares_at_the_fermi_level_percent": {"Zr 4d": 40, "Cr 3d": 38, "Si 3p": 8, "the rest": 14}, "states_at_the_fermi_level_per_eV_per_atom_of_its_element": {"Zr 4d": 0.53, "Cr 3d": 0.51, "Si 3p": 0.1}}, "ground_state": {"method": "r²SCAN", "program": "our DFT code", "energy_above_hull_meV_per_atom": 15, "magnetic_order": "antiferromagnetic"}, "notes_on_the_results": {"notes": ["Within 1.5 eV of the Fermi level the density of states, per eV and atom and averaged over about 0.1 eV, is highest (1.18) at the lower end of that range. Within 1.5 eV of the Fermi level it is lowest (0.42) at −0.20 eV.", "The remaining notes are on the crystal's structure and ground state.", "The crystal lies 15 meV per atom above another structure of this formula, one built by analogy with a form of ZrVSi, in space group P4/nmm."]}, "run_times": {"this_property": ["Our DFT code, r²SCAN single point with density of states (6 atoms, 10×10×10 k-mesh, 18×18×18 k-mesh for the density of states, spin-polarised): 36 s on 16 vCPUs (AMD EPYC)."]}}